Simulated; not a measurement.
{"formula": "PbTiO3", "space_group": "R-3", "property": "spin–orbit splittings at the band edges", "method": {"name": "r²SCAN with spin–orbit coupling", "program": "dft", "known_error": "In our tests on 11 semiconductors with no atom heavier than tellurium, r²SCAN's split-off energies were typically 5% under the measured ones (in Carrier and Wei, arXiv:cond-mat/0403409), while its gaps are usually too narrow, and its spin splittings have had only one test against measurement (Sakano et al., arXiv:1205.3005)."}, "notes": ["The bands, and so the gap, were made self-consistent with spin–orbit coupling, with no atom moved.", "The crystal has an inversion, which with time reversal keeps every level twofold, so no band's spins are split.", "Coordinates of k are in the reciprocal axes of the conventional cell.", "The remaining notes are on the crystal's structure and ground state.", "The gap in r²SCAN is typically 20 to 30% too narrow, by our tests."], "caution": "The crystal's structure or ground state is in some doubt; see the notes after the results.", "values": {"r²SCAN_gap_without_the_coupling_eV": 2.47, "r²SCAN_gap_with_the_coupling_eV": 2.38, "valence_top_at": "Γ", "conduction_bottom_at": "near k = (0.56, −0.15, 0.01)", "valence_spin_splitting_meV": 0, "valence_spin_splitting_coefficient_α_eV_Å": 0, "conduction_spin_splitting_meV": 0, "conduction_spin_splitting_coefficient_α_eV_Å": 0}, "structure": {"cell": {"a": 5.164, "c": 21.246}, "sites": [["Pb", "6c", 0, 0, 0.1052], ["Ti", "6c", 0, 0, 0.3327], ["O", "18f", 0, 0.3693, 0.9495]], "relaxed_in": "r²SCAN", "starting_structure": "a calculated one from the Open Quantum Materials Database"}, "ground_state": {"method": "r²SCAN", "program": "dft", "energy_above_hull_meV_per_atom": 20, "magnetic_order": "none"}, "notes_on_the_results": {"notes": ["Without the coupling, neither edge is a threefold level that lies clear of the other bands, so no split-off energy is given.", "The remaining notes are on the crystal's structure and ground state.", "The crystal's relaxation moved far from the starting structure.", "The crystal lies 20 meV per atom above another structure of this formula, a measured one (COD 2107521) in space group P4mm."]}, "run_times": {"this_property": ["r²SCAN+SOC single point with band energies (10 atoms, 81 k-points, with a search for the band edges over many further k-points): 11 s on 16 vCPUs (AMD EPYC)."]}}